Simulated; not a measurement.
{"formula": "RbSrPO4", "space_group": "Pnma", "property": "band gap under pressure", "method": {"name": "r²SCAN, from cells of slightly less and more volume with the shape and atoms relaxed, at 0 K", "program": "dft", "known_error": "In our tests of r²SCAN on nine mostly stiff crystals without moments, the gap's dE/d ln V was on average 1.0 eV from the measured one and its dE/dP 7 meV per GPa, though a soft crystal's error per GPa can be many times that."}, "notes": ["The remaining notes are on the crystal's structure and ground state.", "The gap in r²SCAN is typically 20 to 30% too narrow, by our tests."], "caution": "The crystal's structure or ground state is in some doubt; see the notes after the results.", "structure": {"cell": {"a": 7.519, "b": 5.612, "c": 9.753}, "sites": [["Rb", "4c", 0.1499, 0.25, 0.0862], ["Sr", "4c", -0.0002, 0.25, 0.6947], ["P", "4c", 0.2233, 0.25, 0.4164], ["O", "4c", 0.0187, 0.25, 0.4238], ["O", "4c", 0.2989, 0.25, 0.5647], ["O", "8d", 0.2139, 0.5232, 0.8397]], "relaxed_in": "r²SCAN", "starting_structure": "a calculated one from the Materials Cloud three-dimensional crystals database, as copied in the data set Massive Atomic Diversity"}, "values": {"gap_slope_with_pressure_meV_per_GPa": 108, "gap_slope_with_log_volume_eV": -6.94, "least_direct_gap_slope_with_log_volume_eV": -6.94, "hydrostatic_bulk_modulus_GPa": 64.2}, "ground_state": {"method": "r²SCAN", "program": "dft", "energy_above_hull_meV_per_atom": 0, "band_gap_eV": 6.06, "magnetic_order": "none"}, "notes_on_the_results": {"notes": ["With 2% less and more volume (steps of 0.02 in ln V), and the shape and atoms relaxed, the pressure changes by +1.38 and −1.19 GPa, which is a bulk modulus of 64.2 GPa. Each 1% of volume changes a by 0.33%, b by 0.27% and c by 0.40%.", "The r²SCAN gap changes by +139 meV when squeezed and by −138 meV when stretched, so dE/d ln V is −6.94 eV and dE/dP is 108.0 meV per GPa.", "The gap stays direct, so the least direct gap has nearly the same slope.", "The remaining notes are on the crystal's structure and ground state.", "Learned potentials relaxed some other structures of this formula and put them higher, and DFT didn't calculate them, so one may still be lower."]}, "run_times": {"this_property": ["r²SCAN relaxation in a fixed cell, 8 runs (28 atoms, 90 k-points): from 13 s (2 steps) to 26 s (5 steps) on 16 vCPUs (AMD EPYC), summing to 2.5 min.", "r²SCAN single point with band energies, 3 runs (28 atoms, 24 k-points): from 9 s (bands at 28 k-points) to 16 s (bands at 52 k-points) on 16 vCPUs (AMD EPYC), summing to 37 s.", "Together these used 50 vCPU-minutes."]}}